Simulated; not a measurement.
{"formula": "CsBaRhH6", "space_group": "F-43m", "property": "spin–orbit splittings at the band edges", "method": {"name": "r²SCAN with spin–orbit coupling", "program": "dft", "known_error": "In our tests on 11 semiconductors with no atom heavier than tellurium, r²SCAN's split-off energies were typically 5% under the measured ones (in Carrier and Wei, arXiv:cond-mat/0403409), while its gaps are usually too narrow, and its spin splittings have had only one test against measurement (Sakano et al., arXiv:1205.3005)."}, "notes": ["The bands, and so the gap, were made self-consistent with spin–orbit coupling, with no atom moved.", "The remaining notes are on the crystal's structure and ground state.", "The gap in r²SCAN is typically 20 to 30% too narrow, by our tests."], "values": {"r²SCAN_gap_without_the_coupling_eV": 3.07, "r²SCAN_gap_with_the_coupling_eV": 2.96, "valence_top_at": "Γ", "conduction_bottom_at": "X", "valence_split_off_energy_eV": 0.17, "valence_spin_splitting_meV": 0, "valence_spin_splitting_coefficient_α_eV_Å": "under 0.05", "conduction_spin_splitting_meV": 0, "conduction_spin_splitting_coefficient_α_eV_Å": "under 0.05"}, "structure": {"cell": {"a": 8.371}, "sites": [["Cs", "4a", 0, 0, 0], ["Ba", "4b", 0.5, 0.5, 0.5], ["Rh", "4c", 0.25, 0.25, 0.25], ["H", "24g", 0.0507, 0.25, 0.25]], "relaxed_in": "r²SCAN", "starting_structure": "a calculated one, made by putting other elements into a structure from the Materials Project or the Crystallography Open Database and relaxing it with the learned potential PET-OMat"}, "ground_state": {"method": "r²SCAN", "program": "dft", "energy_above_hull_meV_per_atom": 7, "magnetic_order": "none"}, "notes_on_the_results": {"notes": ["Without the coupling, the valence edge at Γ is a threefold level. With it, the edge there is twofold, counting spins, and a fourfold level lies 168 meV lower, which is the split-off energy. The coupling has the reverse of its sign in p orbitals, so papers often give this energy a minus sign.", "Without the coupling, the conduction edge isn't a threefold level that lies clear of the other bands, so it gets no split-off energy.", "Spins at the valence edge: the band's two branches lie within 1 meV of each other. Near Γ they have no splitting that is linear in k, or one with a coefficient under 0.05 eV Å.", "Spins at the conduction edge: the band's two branches lie within 1 meV of each other. Near X they have no splitting that is linear in k, or one with a coefficient under 0.05 eV Å. The fit gives about 0.013, which is too small to be resolved here."]}, "run_times": {"this_property": ["r²SCAN+SOC single point with band energies (9 atoms, 4×4×4 k-mesh, with a search for the band edges over many further k-points): 7 s on 16 vCPUs (Intel Xeon)."]}}